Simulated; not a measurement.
{"formula": "LiTbSe2", "space_group": "R-3m", "property": "point defect", "of": {"defect": "Tb vacancy"}, "method": {"name": "HSE06 supercell at one k-point, with the atoms held where r²SCAN left them after a search in PBEsol, and corrected for its size", "program": "VASP 6.6.1, with our DFT code for the band gap and the permittivities, and pydefect 0.10.1 for the correction", "known_error": "This sort of defect wasn't checked systematically, but donors' levels deeper than 0.1 eV were 0.3 eV from measured ones on average, and anion vacancies' 0.5 eV; it binds localised holes less deeply than our study in r²SCAN, by up to 2 eV in the widest gaps."}, "notes": ["Charges from +1 to −3 were calculated, in a supercell of 48 atoms whose images lie 10.7 Å apart. There, at one mean-value k-point, away from Γ, VASP relaxed 25 defect structures with PBEsol, and then, with r²SCAN, the best at each charge that the defect held. A relaxation stops, often at its first step in the second functional, once it is predicted to gain under 4 meV more in the first or 8 meV in the second, and that gain is counted. One that runs out of steps may have up to 50 meV left. The size correction (after Kumagai and Oba) uses a static permittivity of 17 to 21 by axis.", "At a charge of −1 or above, the vacancy's holes can bond the anions around it in many ways. So further starting structures brought those anions together, or moved one towards the empty site. The most promising new structures, if any, were also relaxed in r²SCAN, and count where it finds them clearly lower. A still lower one isn't ruled out.", "Only the nearest neighbours are listed, so longer bonds may be left out.", "The remaining notes are on the crystal's structure and ground state.", "Tb is calculated as trivalent, with its 4f electrons held in the core, so their moment and levels are left out. Its PAW file is pslibrary's, regenerated with an added f projector that was set by agreement with VASP.", "The gap in r²SCAN is typically 20 to 30% too narrow, by our tests."], "caution": "Some of these results are doubtful; see the notes after them.", "structure": {"cell": {"a": 4.074, "c": 19.484}, "sites": [["Li", "3a", 0, 0, 0], ["Tb", "3b", 0, 0, 0.5], ["Se", "6c", 0, 0, 0.2507]], "relaxed_in": "r²SCAN", "starting_structure": "a calculated one from the Materials Project"}, "values": {"host_band_gap_eV": 2.31, "stable_charges": [1, -1, -3], "further_charges_may_be_stable": true, "transition_levels": [{"charges": "+1/-1", "above_valence_band_eV": 0.74, "below_conduction_band_eV": 1.57}, {"charges": "-1/-3", "above_valence_band_eV": 0.82, "below_conduction_band_eV": 1.48}]}, "ground_state": {"method": "r²SCAN", "program": "our DFT code", "energy_above_hull_meV_per_atom": 0, "magnetic_order_without_4f_moments": "none"}, "notes_on_the_results": {"notes": ["VASP then ran HSE06 on five of the defect's structures and on the perfect cell, with the atoms held. Those are the states that were stable in r²SCAN or might become so, and the hybrid hasn't tested any other charge. The valence-band top is the perfect cell's highest level, moved by r²SCAN's step from its k-point to the true top, and the gap of 2.3 eV is HSE06's by our DFT code. The 4f electrons of Tb are held in the core, so any band edge, level or trapping that they would bring is left out.", "As the Fermi level rises through the gap, the defect's charge goes from +1 to −1, then −3. (+1/−1) lies 0.74 eV above the valence-band top and 1.57 eV below the conduction-band bottom. It takes more than one electron at once (negative U), and there the charge 0 lies 0.38 eV higher. (−1/−3) lies 0.82 eV above the valence-band top and 1.48 eV below the conduction-band bottom. It takes more than one electron at once (negative U), and there the charge −2 lies 0.40 eV higher.", "Counting from the valence-band top, the study from r²SCAN's energies, in the same gap, has (+1/−2) at 0.71 eV; (−2/−3) at 0.72 eV. That study's energy at a charge of −2 isn't plain r²SCAN's, whose self-interaction tends to spread a carrier. The trapped hole's energy is taken from its orbital, as calculated in the same structure without that carrier.", "At a charge of −3, its 6 nearest Se (at first 2.87 Å away) move about 0.1 Å outwards. At a charge of −1, its 6 nearest Se (at first 2.87 Å away) move by up to 0.2 Å outwards and 0.8 Å inwards, and two Se have formed a bond of 2.43 Å. At a charge of +1, one Se atom nearby moves 2.4 Å, into the empty site, and then has 2 Se at 2.45 Å.", "With self-interaction taken out, the study in r²SCAN traps a hole 0.72 eV from the valence-band top, at a charge of −2. Methods can differ by half an eV or more on such a carrier, even on one structure.", "The study in r²SCAN has these doubts, which the hybrid hasn't tested. With the Fermi level at the conduction-band bottom, Li on Tb's site and a distant vacancy of Li together cost 0.6 eV less, so there this vacancy may turn into such a pair.", "The remaining notes are on the crystal's structure and ground state.", "Learned potentials relaxed some other structures of this formula and put them higher, and DFT didn't calculate them, so one may still be lower."]}, "run_times": {"this_property": ["Our DFT code, r²SCAN single point (4 atoms, 108 k-points): 7 s on 4 vCPUs (AMD EPYC).", "Our DFT code, HSE06 single point with band energies (4 atoms, 108 k-points, bands at 1 k-point): 25 s on 16 vCPUs (AMD EPYC).", "Our DFT code, r²SCAN single point with band energies (4 atoms, 196 k-points, bands at 4 k-points): 8 s on 4 vCPUs (AMD EPYC).", "Our DFT code, r²SCAN DFPT Γ-point phonons, permittivity and Born charges with their ground state (4 atoms, 108 k-points, 864-point k-mesh for the field's response in a reduced basis, 1,176-point k-mesh for the sum of the electric susceptibility): 3.1 min on 4 vCPUs (Intel Xeon 6975P-C).", "Our DFT code, r²SCAN DFPT Γ-point phonons with their ground state (4 atoms, 392 k-points): 1.7 min on 4 vCPUs (Intel Xeon 6975P-C).", "pydefect, finite-size charge corrections, 37 runs: 2 to 4 s each on 4 vCPUs, summing to 89 s.", "Its runs, timed or not, include those on the perfect crystal, and the semilocal search for the defect's structures."]}}